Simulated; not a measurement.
{"formula": "SnIrTe4", "space_group": "C2/m", "property": "electric field gradients and quadrupole couplings", "method": {"name": "r²SCAN+rVV10", "program": "dft", "known_error": "These runs use's own PAW data, which differ from the ground state's."}, "notes": ["The gradients are for atoms at rest. Vzz is the tensor's principal value of largest size. A coupling is the size of eQVzz/h, for the isotope's tabulated quadrupole moment Q (Stone, IAEA, INDC(NDS)-0833, 2021). A site's number counts its element's sites in the structure's order.", "Spin–orbit coupling is left out, which can move the gradients at and beside Sn, Ir and Te. In our tests it moved some heavy elements' by next to nothing, and Bi's in Bi₂Se₃ by over half."], "caution": "Some of these results are doubtful; see the notes after them.", "structure": {"cell": {"a": 13.19, "b": 4.08, "c": 7.212, "beta": 120.82}, "sites": [["Sn", "2a", 0, 0, 0], ["Ir", "2d", 0, 0.5, 0.5], ["Te", "4i", 0.1245, 0, 0.7613], ["Te", "4i", 0.3623, 0, 0.6698]], "relaxed_in": "r²SCAN+rVV10", "starting_structure": "a calculated one from the Alexandria database"}, "values": {"sites": {"Sn": {"Vzz_1e21_V_per_m2": -6.77, "asymmetry": 0.88}, "Ir": {"Vzz_1e21_V_per_m2": 7.27, "asymmetry": 0.32, "Vzz_axis": "at 36° to its shortest bond (to Te)", "isotope": "191Ir", "quadrupole_coupling_size_MHz": 144, "highest_NQR_line_MHz": 72.9}, "Te1": {"Vzz_1e21_V_per_m2": 10.2, "asymmetry": 0.58}, "Te2": {"Vzz_1e21_V_per_m2": -7.51, "asymmetry": 0.9}}}, "ground_state": {"method": "r²SCAN+rVV10", "program": "dft", "energy_above_hull_meV_per_atom": 32, "magnetic_order": "none"}, "notes_on_the_results": {"notes": ["By Löwdin's projections in the DFT code, Ir's d orbitals hold 8.09 electrons, and dxy + dx²−y² − (dxz + dyz)/2 − dz² is +0.03, with z along the axis of Vzz. These counts move charge from anions to cations, so they compare only between sites with like neighbours, and to about 0.03 electron. A positive imbalance makes Vzz more positive, but uneven p orbitals, which aren't counted, often outweigh it.", "The gradient at Ir is less sure than the known error says.", "At Sn, Te1 and Te2, a coarser mesh of k-points may change the gradient by up to a quarter, or by 0.04 × 10²¹ V/m² where it is small.", "Where the asymmetry is near 1, Vzz's sign and axis say little."]}, "run_times": {"this_property": ["r²SCAN+rVV10 single point with electric field gradients (6 atoms, 2,400 k-points): 33 s on 16 vCPUs (Intel Xeon).", "r²SCAN+rVV10 single point with electric field gradients on a coarser k-mesh as a check (6 atoms, 1,280 k-points): 2.5 min on 4 vCPUs (Intel Xeon).", "r²SCAN+rVV10 single point (6 atoms, 540 k-points): 13 s on 16 vCPUs (AMD EPYC).", "Together these used 22 vCPU-minutes."]}}